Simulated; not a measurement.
{"formula": "FeNi4Ru", "space_group": "P-1", "property": "Bader charges", "method": {"name": "r²SCAN, with Bader's analysis of the density", "program": "our DFT code", "known_error": "In our tests on over 100 crystals, our DFT code's and VASP's mean charges of an element differed by 0.01 e in the median, and by about 0.3 e at most, in perchlorates, where our DFT code's match a calculation with all the electrons."}, "notes": ["Sites are numbered by element in the order of the structure's list, and are given only where an element's atoms differ by 0.05 e or more.", "A Bader charge is not an oxidation state: in a salt it's usually smaller, and in an alloy it also counts how the atoms share the space.", "Our own script averages the atoms' charges, and gives any maximum of the density on a bond between two like atoms of a non-metal or metalloid to those atoms.", "Electrons between the atoms, as in an electride, count as an atom's unless the density has a maximum there.", "The remaining notes are on the crystal's structure and ground state.", "r²SCAN puts the magnetic metals Cr, Fe and Co too low in energy beside many of their compounds, so one that has been made can seem unstable, most of all where that element is among its competing phases.", "r²SCAN can give a metal moments that are too large, or that the real one lacks, and can choose the wrong order."], "values": {"mean_charges_e": {"Fe": 0.49, "Ni": -0.08, "Ru": -0.15}, "charges_of_unlike_sites_e": {"Ni1": -0.07, "Ni2": -0.12, "Ni3": -0.02, "Ni4": -0.14}, "mean_basin_volumes_Å3": {"Fe": 10.3, "Ni": 11.0, "Ru": 14.1}}, "structure": {"cell": {"a": 4.38, "b": 5.061, "c": 6.661, "alpha": 100.6, "beta": 96.45, "gamma": 106.96}, "sites": [["Fe", "2i", 0.2395, 0.2818, 0.4211], ["Ni", "2i", 0.2491, 0.1158, 0.7456], ["Ni", "2i", 0.2516, 0.6254, 0.7368], ["Ni", "2i", 0.2501, 0.9655, 0.0861], ["Ni", "2i", 0.2545, 0.7915, 0.413], ["Ru", "2i", 0.2484, 0.4617, 0.0763]], "relaxed_in": "r²SCAN", "starting_structure": "a calculated one from the Alexandria database"}, "ground_state": {"method": "r²SCAN", "program": "our DFT code", "energy_above_hull_meV_per_atom": 105, "magnetic_order": "ferromagnetic"}, "run_times": {"this_property": ["Our DFT code, r²SCAN single point with Bader charges (12 atoms, 693 k-points, spin-polarised): 4.0 min on 16 vCPUs (Intel Xeon)."]}}